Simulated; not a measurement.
{"formula": "Ca3Au3Zn8", "space_group": "Immm", "property": "orbital make-up of the electronic states", "method": {"name": "r²SCAN, with Löwdin's projections of the states", "program": "our DFT code", "known_error": "In our tests on 61 crystals, our DFT code and VASP agreed within 0.05 eV on a centre and 1 point on a share nine times in ten, but another choice of orbitals often changes a share by 10 to 60% of itself, and typically moves a centre by 0.1 eV, or by 0.3 for an early metal's d and 0.7 for a metal's p."}, "notes": ["Our DFT code projects the states on free atoms' orbitals, made orthogonal by Löwdin's method, and our own script averages over energy, so counts and shares are approximate.", "A shell's centre is the mean energy of the middle 80% of its filled states, over all its element's atoms, and its marks are the means around their 10% and 90% points. Its count includes its share of the bonds, so a formally empty shell has one too.", "In our tests against measurement (in arXiv:1505.05245 and arXiv:2007.11150), r²SCAN put the d states of Zn and Cd 1.6 to 3.2 eV too high.", "Energies are from the Fermi level, and states are counted down to −12 eV, or −17 for Zn 3d. A shell may have gaps between its marks, so its centre is a mean and needn't be a level. Weight in a distant band can pull a mark far out, and the centre too.", "Densities of states are of both spins, and are converged to about 5%, except beside narrow peaks and in dips. Those at the Fermi level are averaged over about 0.1 eV, so beside a steep edge they take in its tail.", "The empty d shell of Ca is projected on for the shares, and not for the counts.", "The d shell of Ca is wide enough to take in part of the neighbours' states, so its weight at the Fermi level can be too high.", "These states are calculated without spin–orbit coupling, which would split Au 5d."], "caution": "Some of these results are doubtful; see the notes after them.", "structure": {"cell": {"a": 4.335, "b": 9.239, "c": 13.068}, "sites": [["Ca", "2a", 0, 0, 0], ["Ca", "4i", 0, 0, 0.3211], ["Au", "2d", 0.5, 0, 0.5], ["Au", "4h", 0, 0.2402, 0.5], ["Zn", "8l", 0, 0.2754, 0.1274], ["Zn", "8l", 0, 0.3588, 0.3177]], "relaxed_in": "r²SCAN", "starting_structure": "a calculated one from the Alexandria database"}, "values": {"filled_shells": {"Au 5d": {"electrons_per_atom": 9.8, "centre_eV": -4.91, "lower_mark_eV": -6.4, "upper_mark_eV": -3.7}, "Zn 3d": {"electrons_per_atom": 10.0, "centre_eV": -7.55, "lower_mark_eV": -8.0, "upper_mark_eV": -7.0}}, "states_at_the_fermi_level_per_eV_per_atom": 0.41, "mean_states_per_eV_per_atom_in_ranges_from_the_fermi_level": {"−1.5 to 0 eV": 0.34, "−0.3 to 0 eV": 0.38, "0 to 0.3 eV": 0.39, "0 to 1.5 eV": 0.37}, "shares_at_the_fermi_level_percent": {"Ca 3d": 29, "Au 5d": 3, "Zn 3d": 1, "the rest": 67}, "states_at_the_fermi_level_per_eV_per_atom_of_its_element": {"Ca 3d": 0.57, "Au 5d": 0.056, "Zn 3d": 0.007}}, "ground_state": {"method": "r²SCAN", "program": "our DFT code", "energy_above_hull_meV_per_atom": 55, "magnetic_order": "none"}, "notes_on_the_results": {"notes": ["Within 1.5 eV of the Fermi level the density of states, per eV and atom and averaged over about 0.1 eV, is highest (0.41) at the Fermi level. Within 1.5 eV of the Fermi level it is lowest (0.28) at −1.30 eV.", "The rest of the states lies in shells that aren't named, such as most elements' outer s, or in no orbital, as between the atoms. At the Fermi level it is so large that the named shells are a poor description. Most metals' empty p shells aren't projected on, so their neighbours' counts and shares take in part of that weight."]}, "run_times": {"this_property": ["Our DFT code, r²SCAN single point with density of states, 2 runs (14 atoms, 9×9×9 k-mesh, 17×17×17 k-mesh for the density of states): 89 s to 3.2 min each on 16 vCPUs.", "Of these, the runs added for the analysis of the shells (methods run: r²SCAN) used 24 vCPU-minutes.", "Of these, the runs added for the analysis of the Fermi level (methods run: r²SCAN) used 52 vCPU-minutes.", "A calculation may also rest on runs that weren't added for it."]}}